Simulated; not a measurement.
{"formula": "KLuMo2O8", "space_group": "P-3m1", "property": "refractive index and optical absorption", "method": {"name": "r²SCAN by independent particles, moved to HSE06's gap, without excitons, local fields, phonons or spin–orbit coupling", "program": "dft", "known_error": "In our tests on 54 crystals with direct gaps over 1.2 eV, it missed the refractive index measured below the gap by 3% on average, while Abbe numbers were about a quarter too high, and absorption near the edge was often only half the measured."}, "notes": ["r²SCAN puts lutetium's filled 4f level too high, so it may form the valence top here or mix into it, where a real crystal's doesn't.", "The onsets share the error of HSE06's gap. In our tests on 35 oxides of early transition metals to which it gave over 4 eV, HSE06's gap was always wider than the measured one, mostly an edge of absorption, by 1.0 eV on average.", "The remaining notes are on the crystal's structure and ground state.", "In a wide-gap oxide of Ti, V, Nb, Ta, Mo or W, the gap in r²SCAN is typically 0 to 15% below the measured edge of absorption, by our tests."], "structure": {"cell": {"a": 5.899, "c": 7.295}, "sites": [["K", "1a", 0, 0, 0], ["Lu", "1b", 0, 0, 0.5], ["Mo", "2d", "1/3", "2/3", 0.2353], ["O", "2d", "1/3", "2/3", -0.0005], ["O", "6i", 0.1683, 0.8317, 0.314]], "relaxed_in": "r²SCAN", "starting_structure": "a calculated one from the Materials Project"}, "values": {"refractive_index_at_long_wavelengths": 1.82, "electronic_permittivity": 3.32, "refractive_index_at_589_nm": 1.86, "refractive_index_at_589_nm_by_polarisation": {"across c": 1.85, "along c": 1.89}, "birefringence_at_long_wavelengths": 0.042, "birefringence_at_589_nm": 0.043, "abbe_number": 30, "onset_of_direct_absorption_at_1_per_μm_eV": 5.6, "onset_above_band_gap_eV": 0.03, "onset_of_direct_absorption_at_10_per_μm_eV": 5.67, "direct_absorption_at_589_nm_per_μm": 0, "efficiency_of_an_ideal_solar_cell_0.5_μm_thick_by_direct_absorption_percent": 0.0}, "ground_state": {"method": "r²SCAN", "program": "dft", "energy_above_hull_meV_per_atom": 21, "magnetic_order": "none"}, "notes_on_the_results": {"notes": ["Every transition is moved up by 1.07 eV, which makes the least direct gap 5.57 eV, as in HSE06. That is also its band gap, to within 0.02 eV.", "The transition across r²SCAN's least direct gap, at Γ, is forbidden or nearly so: its Kane energy 2|p|²/m is under 0.01 eV. The first transition at that point whose mean Kane energy is 1 eV or more lies 0.05 eV higher. But absorption is strong just above that gap, so the transition across the least direct gap doesn't describe the edge.", "The polarisations' onsets lie close together: their spread, from where one reaches 1 per μm to where all do, is 0.02 eV.", "Up to 13 eV, the mean ε₂, smoothed by 0.1 eV, has peaks of 7.8 at 6.3 eV, 4.5 at 8.0 eV, 3.8 at 9.9 eV and 3.3 at 11.2 eV.", "The remaining notes are on the crystal's structure and ground state.", "The crystal lies 21 meV per atom above another structure of this formula, a measured one (COD 2243691) in space group Pbcn."]}, "run_times": {"this_property": ["HSE06 single point with band energies (12 atoms, 36 k-points, bands at 3 k-points): 41 s on 16 vCPUs (Intel Xeon).", "r²SCAN single point with independent-particle optics (12 atoms, 100 k-points, 114 bands, k·p interpolation between the k-points): 67 s on 4 vCPUs (Intel Xeon).", "r²SCAN single point with independent-particle optics (12 atoms, 100 k-points, 1 k-point for the optics, 42 empty bands): 19 s on 4 vCPUs (Intel Xeon).", "Together these used 17 vCPU-minutes."]}}